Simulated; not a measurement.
{"formula": "Sc2Mg2PtCuZn2", "space_group": "P-4m2", "property": "relaxed structure and formation energy", "method": {"name": "r²SCAN", "program": "dft", "known_error": "On alloys and other crystals with few anions or none in our tests, it missed measured formation enthalpies by 0.05 eV per atom and volumes by 1.5% on average. Its competing phases and elements may have used any of our builds. Put on one zero, their energies agreed within 0.13 meV per atom in nine of ten, but about one magnetic run in fifty ended in another state."}, "notes": ["A learned potential took the relaxation's first steps, and DFT finished it. No distortion of lower symmetry was looked for, except any that an order of spins or orbitals brings, so the crystal may be unstable against one.", "The values with spin–orbit coupling rest on a further run, with no atom moved. All the others leave it out.", "The hull is built from a list of measured and predicted phases of these elements, in the same method. Most of those were relaxed by a learned potential and then loosely by DFT, which in a few left the potential's cell as it was.", "In our tests the cohesive energies of 22 transition metals missed by 0.4 eV per atom on average, and a compound carries its elements' errors in proportion.", "The states at the Fermi level are averaged over about 0.1 eV.", "A label such as Zn1 counts that element's sites, in the structure's order.", "The formation energy is relative to hcp Sc (ferromagnetic in r²SCAN, unlike the real metal; the moments lower that metal by about 40 meV per Sc atom), hcp Mg, fcc Pt, fcc Cu and hcp Zn.", "Our list of phases has no other structure of this formula, so none was compared."], "values": {"formation_energy_eV_per_atom": -0.51, "energy_above_hull_meV_per_atom": 35, "cohesive_energy_eV_per_atom": 3.51, "band_gap_eV": 0.0, "states_at_fermi_level_per_eV_per_atom": 0.53, "unenhanced_sommerfeld_coefficient_mJ_per_K2_per_mol_of_atoms": 1.24, "density_g_per_cm3": 6.5, "volume_Å3_per_atom": 16.85, "magnetic_order": "none", "formation_energy_with_spin_orbit_eV_per_atom": -0.504, "band_gap_with_spin_orbit_eV": 0.0, "states_at_fermi_level_with_spin_orbit_per_eV_per_atom": 0.52, "dimensions_of_bonding": 3, "is_polar": false, "nearest_neighbours_Å": {"Mg–Cu": 2.79, "Mg–Zn": 2.79, "Sc–Pt": 2.79, "Sc–Zn": 2.79}, "neighbours": {"Sc": "2 Pt at 2.79 Å, 4 Zn (2 at 2.79 and 2 at 2.80 Å), 2 Cu at 2.80 Å and 6 Mg (5 at 3.23 and 1 at 3.24 Å)", "Mg": "2 Cu at 2.79 Å, 4 Zn (2 at 2.79 and 2 at 2.81 Å), 2 Pt at 2.81 Å and 6 Sc (5 at 3.23 and 1 at 3.24 Å)", "Pt": "4 Sc at 2.79 Å, 4 Mg at 2.81 Å and 6 Zn (4 at 3.23 and 2 at 3.24 Å)", "Cu": "4 Mg at 2.79 Å, 4 Sc at 2.80 Å and 6 Zn (4 at 3.23 and 2 at 3.24 Å)", "Zn1": "4 Sc at 2.79 Å, 4 Mg at 2.81 Å, 4 Pt at 3.23 Å and 2 Cu at 3.24 Å", "Zn2": "4 Mg at 2.79 Å, 4 Sc at 2.80 Å, 4 Cu at 3.23 Å and 2 Pt at 3.24 Å"}, "lowest_mixture_of_other_formulas": [{"formula": "ScMgPt", "space_group": "Pnma", "share_of_atoms": 0.375, "formation_energy_eV_per_atom": -0.952, "structure_is_from": "our own calculations"}, {"formula": "ScMgZn2", "space_group": "Fm-3m", "share_of_atoms": 0.25, "formation_energy_eV_per_atom": -0.33, "structure_is_from": "the Materials Project"}, {"formula": "ScZn2", "space_group": "P6/mmm", "share_of_atoms": 0.125, "formation_energy_eV_per_atom": -0.407, "structure_is_by_analogy": true}, {"formula": "ScMgCu4", "space_group": "F-43m", "share_of_atoms": 0.125, "formation_energy_eV_per_atom": -0.226, "structure_is_by_analogy": true}, {"formula": "MgCuZn", "space_group": "Imma", "share_of_atoms": 0.125, "formation_energy_eV_per_atom": -0.208, "structure_is_from": "the Materials Project"}], "energy_above_that_mixture_meV_per_atom": 35}, "structure": {"cell": {"a": 4.564, "c": 6.473}, "sites": [["Sc", "2g", 0, 0.5, 0.2488], ["Mg", "2g", 0, 0.5, 0.7478], ["Pt", "1a", 0, 0, 0], ["Cu", "1c", 0.5, 0.5, 0.5], ["Zn", "1b", 0.5, 0.5, 0], ["Zn", "1d", 0, 0, 0.5]], "relaxed_in": "r²SCAN", "before_relaxation": {"source": "a calculated one from the Open Quantum Materials Database", "space_group": "P-4m2", "cell": {"a": 4.593, "c": 6.499}, "sites": [["Sc", "2g", 0, 0.5, 0.2498], ["Mg", "2g", 0, 0.5, 0.7499], ["Pt", "1a", 0, 0, 0], ["Cu", "1c", 0.5, 0.5, 0.5], ["Zn", "1b", 0.5, 0.5, 0], ["Zn", "1d", 0, 0, 0.5]]}}, "notes_on_the_results": {"notes": ["No lower state came from starting with parallel or opposed spins."]}, "run_times": {"relaxation_and_ground_state": ["The learned potential PET-MAD, first guess at the structure, which DFT may not use (8 atoms): 16 s on 4 vCPUs (AMD EPYC).", "r²SCAN single point, 9 runs: from 11 s (8 atoms, 64 k-points, spin-polarised) to 37 s (16 atoms, 128 k-points, spin-polarised, light settings) on 4 vCPUs (AMD EPYC), summing to 3.3 min.", "r²SCAN single point, 2 runs (16 atoms, 128 k-points, spin-polarised, light settings): 10 to 15 s each on 16 vCPUs (AMD EPYC).", "r²SCAN relaxation (8 atoms, 256 k-points, 4 steps): 19 s on 4 vCPUs (AMD EPYC).", "r²SCAN single point with band energies (8 atoms, 360 k-points, bands at 157 k-points): 31 s on 4 vCPUs (AMD EPYC).", "r²SCAN single point with density of states (8 atoms, 245 k-points, 1,960-point k-mesh for the density of states): 21 s on 4 vCPUs (AMD EPYC).", "r²SCAN+SOC single point with density of states (8 atoms, 245 k-points, 1,960-point k-mesh for the density of states): 29 s on 16 vCPUs (AMD EPYC).", "Together these used 33 vCPU-minutes."]}}